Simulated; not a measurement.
{"formula": "AlAsS3", "space_group": "C2/m", "property": "phonon spectrum", "method": {"name": "harmonic phonons by finite displacements in r²SCAN+rVV10", "program": "The DFT code for the forces and phonopy 4.13 for the interpolation, with our own scripts for the force constants and sums", "known_error": "In our tests of r²SCAN on insulators without moments, the highest optical frequency at Γ, without any longitudinal shift, was typically 1.3% from the measured one (91 crystals) and the entropy at 298 K 1.2% (62), with nine in ten within about 6 and 4%, but one soft polar mode was 30% too low."}, "notes": ["The force constants are from frozen waves at 6 distinct wavevectors, on a superlattice that is at least 6 Å across.", "The LO–TO splitting is from Born charges and ε∞ found by perturbation theory with r²SCAN.", "The optical frequencies at Γ are without the shift of the longitudinal modes.", "The sums over the modes are given whether or not the crystal survives to each temperature, and leave out anharmonicity and thermal expansion.", "An instability between the calculated wavevectors could be missed, as could a weak one to a uniform strain.", "The Debye temperature is that of a Debye spectrum with the same mean frequency, and can lie far from the usual one, which rests on the sound waves.", "The dispersion's lines are in the reciprocal axes of the conventional cell, and run from Γ up to the wave that doubles the primitive cell. A point with * is interpolated, which is least sure for the lowest branches, and can make a real mode imaginary. At ζ = 0 the longitudinal modes have their shift for that direction. On a superlattice under 10 Å across, a low mode with * can be off by half or more, as one was in our test of HfVGe. Here the interpolation may well make the lowest modes too soft.", "Wavevectors q are in the reciprocal axes of the conventional cell.", "The remaining notes are on the crystal's structure and ground state.", "The gap in r²SCAN+rVV10 is typically 20 to 30% too narrow, by our tests."], "caution": "Some of these results are doubtful; see the notes after them.", "structure": {"cell": {"a": 16.665, "b": 3.334, "c": 9.587, "beta": 119.71}, "sites": [["Al", "4i", 0.163, 0, 0.4068], ["As", "4i", 0.4462, 0, 0.2513], ["S", "4i", 0.136, 0, 0.922], ["S", "4i", 0.2969, 0, 0.3947], ["S", "4i", 0.4272, 0, 0.7863]], "relaxed_in": "r²SCAN+rVV10", "starting_structure": "a calculated one from the Alexandria database"}, "values": {"has_imaginary_modes": false, "highest_frequency_cm-1": 499, "optical_frequencies_at_gamma_cm-1": [50, 52, 56, 57, 75, 107, 130, 130, 161, 170, 176, 190, 267, 311, 313, 320, 328, 329, 334, 335, 336, 359, 407, 426, 427, 462, 485], "highest_longitudinal_frequency_at_gamma_cm-1": 499, "frequencies_at_zone_boundary_cm-1": {"q = (1, 0, 1/2)": [20, 26, 45, 47, 47, 62, 62, 75, 108, 124, 130, 168, 171, 176, 190, 264, 310, 314, 321, 328, 332, 334, 335, 350, 360, 415, 424, 429, 472, 490], "q = (1, 0, 0)": [20, 32, 44, 47, 54, 63, 67, 73, 106, 124, 133, 163, 173, 173, 192, 262, 310, 314, 320, 327, 332, 334, 335, 351, 363, 422, 426, 437, 472, 487], "q = (0, 0, 1/2)": [26, 30, 34, 38, 45, 54, 66, 76, 99, 131, 133, 165, 165, 173, 191, 262, 311, 313, 326, 327, 334, 334, 335, 340, 357, 424, 428, 429, 460, 497], "q = (1/2, 1/2, 0)": [73, 82, 97, 99, 133, 134, 147, 149, 162, 163, 190, 194, 226, 234, 255, 261, 289, 292, 327, 328, 350, 351, 358, 361, 363, 364, 372, 374, 442, 447], "q = (1/2, 1/2, 1/2)": [75, 79, 96, 100, 130, 137, 148, 149, 162, 163, 192, 192, 228, 233, 258, 258, 288, 293, 328, 328, 350, 351, 357, 361, 363, 364, 372, 374, 445, 445]}, "dispersion_cm-1": {"(ζ, 0, 0)": {"ζ = 0": [0, 0, 0, 50, 52, 56, 57, 75, 107, 130, 135, 162, 170, 176, 190, 267, 311, 313, 325, 328, 334, 335, 336, 350, 359, 426, 426, 451, 462, 485], "ζ = 1/2*": [21, 22, 37, 42, 53, 58, 61, 76, 104, 131, 131, 166, 168, 175, 191, 264, 311, 313, 325, 328, 331, 334, 335, 352, 361, 425, 426, 443, 468, 486], "ζ = 1": [20, 32, 44, 47, 54, 63, 67, 73, 106, 124, 133, 163, 173, 173, 192, 262, 310, 314, 320, 327, 332, 334, 335, 351, 363, 422, 426, 437, 472, 487]}, "(0, ζ, 0)": {"ζ = 0": [0, 0, 0, 50, 52, 56, 57, 75, 107, 130, 130, 161, 170, 176, 190, 267, 313, 319, 320, 328, 329, 334, 336, 359, 404, 407, 426, 427, 462, 485], "ζ = 1/2*": [73, 82, 97, 99, 133, 134, 147, 149, 162, 163, 188, 197, 226, 234, 255, 260, 289, 292, 327, 328, 350, 351, 357, 361, 363, 364, 372, 374, 443, 446], "ζ = 1": [20, 32, 44, 47, 54, 63, 67, 73, 106, 124, 133, 163, 173, 173, 192, 262, 310, 314, 320, 327, 332, 334, 335, 351, 363, 422, 426, 437, 472, 487]}, "(0, 0, ζ)": {"ζ = 0": [0, 0, 0, 50, 52, 56, 57, 75, 107, 130, 130, 161, 170, 176, 190, 267, 311, 313, 324, 328, 332, 334, 335, 336, 359, 424, 426, 428, 462, 497], "ζ = 1/4*": [12, 16, 29, 45, 49, 55, 60, 75, 103, 130, 131, 162, 168, 175, 191, 265, 311, 313, 325, 328, 332, 334, 335, 339, 358, 425, 426, 429, 461, 497], "ζ = 1/2": [26, 30, 34, 38, 45, 54, 66, 76, 99, 131, 133, 165, 165, 173, 191, 262, 311, 313, 326, 327, 334, 334, 335, 340, 357, 424, 428, 429, 460, 497]}}, "density_of_states": {"bin_width_cm-1": 25, "percent_of_modes": [1, 6, 6, 5, 4, 10, 5, 3, 3, 5, 5, 3, 6, 11, 9, 5, 4, 5, 2, 1]}, "mean_frequency_cm-1": 243, "mean_frequency_by_element_cm-1": {"Al": 312, "As": 160, "S": 248}, "debye_temperature_of_the_mean_frequency_K": 467, "widest_gap_cm-1": 19, "branch_groups": [{"branches": 16, "range_cm-1": [0, 267], "kinetic_energy_percent": {"S": 59, "As": 28, "Al": 14}}, {"branches": 14, "range_cm-1": [286, 499], "kinetic_energy_percent": {"S": 62, "Al": 27, "As": 11}}], "zero_point_energy_meV_per_atom": 45.2, "vibrational_free_energy_meV_per_atom": {"50 K": 44, "100 K": 41, "200 K": 25, "298 K": 1, "600 K": -116, "1000 K": -328}, "vibrational_entropy_J_per_K_mol_atoms": {"50 K": 4.0, "100 K": 9.6, "200 K": 20.1, "298 K": 28.3, "600 K": 44.5, "1000 K": 56.9}, "isochoric_heat_capacity_J_per_K_mol_atoms": {"50 K": 5.5, "100 K": 11.4, "200 K": 18.8, "298 K": 21.7, "600 K": 24.1, "1000 K": 24.6}, "isochoric_specific_heat_at_298_K_J_per_g_K": 0.549, "mean_on_site_force_constant_N_per_m": {"Al": 180, "As": 183, "S": 142}, "rms_displacement_along_one_axis_at_298_K_Å": null, "rms_displacement_along_one_axis_at_0_K_Å": null, "rms_displacement_by_axis_at_298_K_Å": null}, "ground_state": {"method": "r²SCAN+rVV10", "program": "dft", "energy_above_hull_meV_per_atom": 91, "magnetic_order": "none"}, "notes_on_the_results": {"notes": ["No mode is imaginary at the wavevectors that were calculated. Between them the interpolation dips to 21i cm⁻¹ in a few modes, which is probably its own error. Calculated directly at q = (1/6, 1/6, 0), where it gave 20i, the lowest mode is 28 cm⁻¹.", "The zone's boundary is listed only where a wave doubles the cell. The softest mode there has 48% of its kinetic energy on S, 37% on As and 14% on Al, and moves the atoms mostly along b.", "The displacements are unsettled and may be far off, and the sums at 50 to 200 K are less sure than the rest, since they rest on the longest waves, which the interpolation makes too soft.", "The remaining notes are on the crystal's structure and ground state.", "The crystal's relaxation moved far from the starting structure.", "Another structure of this formula, one from Alexandria in space group C2/m too but with its atoms arranged differently, lies 41 meV per atom below the crystal."]}, "run_times": {"this_property": ["r²SCAN+rVV10 single point, 98 runs: from 6 s (10 atoms, 128 k-points) to 1.9 min (60 atoms, 24 k-points) on 16 vCPUs, summing to 30 min.", "r²SCAN+rVV10 single point (10 atoms, 144 k-points): 23 s on 4 vCPUs (AMD EPYC).", "r²SCAN DFPT permittivity and Born charges with their ground state (10 atoms, 81 k-points, 192-point k-mesh for the density and further k-points of its own for the field's response): 51 s on 16 vCPUs (AMD EPYC).", "phonopy, phonon spectrum and thermal properties from given force constants (10 atoms): 4 s on 4 vCPUs (AMD EPYC).", "phonopy, phonon density of states from given force constants (10 atoms): 2 s on 4 vCPUs (AMD EPYC).", "phonopy, phonon dispersion from given force constants (10 atoms): 1 s on 4 vCPUs (AMD EPYC).", "Together these used 8.2 vCPU-hours."]}}